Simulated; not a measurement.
{"formula": "MnSe2", "space_group": "R-3m", "property": "relaxed structure and formation energy", "method": {"name": "r²SCAN+rVV10", "program": "dft", "known_error": "On layered crystals in our tests, it missed measured formation enthalpies by 0.08 eV per atom and volumes by 1.9% on average. Its competing phases and elements may have used any of our builds. Put on one zero, their energies agreed within 0.13 meV per atom in nine of ten, but about one magnetic run in fifty ended in another state."}, "notes": ["A learned potential took the relaxation's first steps, and DFT finished it. No distortion of lower symmetry was looked for, except any that an order of spins or orbitals brings, so the crystal may be unstable against one.", "The hull is built from a list of measured and predicted phases of these elements, in the same method. Most of those were relaxed by a learned potential and then loosely by DFT, which in a few left the potential's cell as it was.", "In our tests the cohesive energies of 22 transition metals missed by 0.4 eV per atom on average, and a compound carries its elements' errors in proportion.", "The states at the Fermi level are averaged over about 0.1 eV.", "The formation energy is relative to antiferromagnetic δ-Mn (lower in r²SCAN+rVV10 than its usual form) and trigonal Se.", "Without a U, r²SCAN+rVV10 can turn an insulating sulfide or selenide with moments into a metal, as r²SCAN did GaV₄S₈ in our tests, though most such metals had no gap in HSE06 either.", "r²SCAN+rVV10 can give a metal moments that are too large, or that the real one lacks, and can choose the wrong order.", "r²SCAN's large moments on Mn made several metals' volumes over 5% too large in our tests."], "structure": {"cell": {"a": 3.542, "c": 17.813}, "sites": [["Mn", "3a", 0, 0, 0], ["Se", "6c", 0, 0, 0.2546]], "relaxed_in": "r²SCAN+rVV10", "before_relaxation": {"source": "a calculated one from the Open Quantum Materials Database", "space_group": "C2/m", "cell": {"a": 6.038, "b": 3.484, "c": 6.509, "beta": 106.23}, "sites": [["Mn", "2a", 0, 0, 0], ["Se", "4i", 0.2645, 0, 0.7706]]}}, "values": {"formation_energy_eV_per_atom": -0.679, "energy_above_hull_meV_per_atom": 6, "cohesive_energy_eV_per_atom": 3.63, "band_gap_eV": 0.0, "states_at_fermi_level_per_eV_per_atom": 0.25, "unenhanced_sommerfeld_coefficient_mJ_per_K2_per_mol_of_atoms": 0.58, "density_g_per_cm3": 5.48, "volume_Å3_per_atom": 21.5, "magnetic_order": "ferromagnetic", "kind_of_order_is_decided_in_this_method": true, "net_moment_μB_per_formula_unit": 3.0, "dimensions_of_bonding": 2, "is_polar": false, "nearest_neighbours_Å": {"Mn–Se": 2.48}, "neighbours": {"Mn": "6 Se at 2.48 Å [MnSe₆ octahedron]", "Se": "3 Mn at 2.48 Å"}, "shortest_distances_of_other_pairs_Å": {"Mn–Mn": 3.54}, "lowest_mixture_of_other_formulas": [{"formula": "Mn2Se3", "space_group": "C2/m", "share_of_atoms": 0.833, "formation_energy_eV_per_atom": -0.777, "structure_is_from": "Alexandria"}, {"formula": "Se", "share_of_atoms": 0.167}], "energy_above_that_mixture_meV_per_atom": -31}, "measured": ["Measured on MnSe2 (Pa-3): formation enthalpy -180.5 kJ/mol, or -0.6236 eV/atom (single crystal, 298.15 K, recalculated from 630-760 K with estimated heat capacity, emf).", "Measured on MnSe2 (Pa-3): formation enthalpy -180.5 kJ/mol (298 K).", "Measured on MnSe2 (Pa-3): formation enthalpy -40 kcal/mol.", "Measured on MnSe2 (P-3m1): saturation moment per atom 1.3 μB (monolayer, film, approximate, MBE-grown on GaSe-seeded GaAs).", "Measured on MnSe2 (Pa-3): volume 22.02 Å³/atom (diffraction)."], "notes_on_the_results": {"notes": ["The crystal's relaxation began in space group C2/m with 3 atoms in the primitive cell, and ended within 0.03 Å of the higher symmetry of space group R-3m.", "Through its 6 Se, Mn shares edges with 6 Mn.", "The strongest bonds, judged by their lengths, form layers, and the shortest contact between those is Se–Se at 3.74 Å.", "The crystal lies 6 meV per atom above another structure of this formula, one built by analogy with a form of VSe₂, in space group P-3m1. That structure has a formation energy of −0.685 eV per atom and 20.9 Å³ per atom, and is listed with 3 atoms in its primitive cell. On its own mesh of k-points, that structure's gap is zero in r²SCAN+rVV10 (a full calculation may find another magnetic order, and a gap that differs by about 1 eV).", "Another structure of this formula, a measured one (COD 1010097) in space group Pa-3, lies 44 meV per atom above the crystal.", "It has no gap, as the valence and conduction bands overlap, by at least 0.51 eV."]}, "run_times": {"relaxation_and_ground_state": ["The learned potential PET-OMat, first guess at the structure, which DFT may not use (3 atoms): 9 s on 4 vCPUs (Intel Xeon).", "r²SCAN+rVV10 single point, 6 runs (spin-polarised): from 8 s (3 atoms, 500 k-points, light settings) to 21 s (3 atoms, 768 k-points, light settings) on 4 vCPUs, summing to 83 s.", "r²SCAN+rVV10 single point, 5 runs (spin-polarised, light settings): from 5 s (6 atoms, 256 k-points) to 9 s (12 atoms, 192 k-points) on 16 vCPUs (AMD EPYC), summing to 36 s.", "r²SCAN+rVV10 relaxation, 9 runs (spin-polarised): from 8 s (6 atoms, 324 k-points, 5 steps) to 1.9 min (12 atoms, 1,152 k-points, 4 steps) on 16 vCPUs (AMD EPYC), summing to 5.6 min.", "r²SCAN+rVV10 single point with band energies, 7 runs (3 atoms, 4,608 k-points, spin-polarised): from 18 s (bands at 30 k-points) to 35 s (bands at 894 k-points) on 16 vCPUs (AMD EPYC), summing to 2.9 min.", "Together these used 2.5 vCPU-hours."]}}